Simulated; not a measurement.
{"conductor": "Nb3Al (A15)", "space_group": "Pm-3n (223)", "shape": "a free-standing wire along [100]", "atoms_in_the_bare_cut's_repeat": "AlNb3", "nominal_diameter_nm_at_r²SCAN's_lattice": 0.42, "series": ["The wires of Nb3Al (A15) along [100]"], "about": "The ballistic conductance counts the channels that are open along the current, with the atoms at rest. It's the most that this perfect periodic structure could pass, with ideal contacts, and isn't a resistivity: a real line conducts far less once it's longer than a mean free path, and roughness can scatter its surface's states most.", "method": "Plane-wave PAW DFT in VASP, in r²SCAN, PBEsol, RPBE and PBEsol+SOC, at 450 eV, with the datasets Al and Nb_pv, about 11 Å of vacuum and no dipole correction. The structure is r²SCAN's, and in PBEsol and RPBE it's scaled evenly to that method's own bulk volume, without being relaxed again. PBEsol+SOC adds spin–orbit coupling to PBEsol's converged potential, without further self-consistency. The self-consistent run, which gives the work function, has a Gaussian smearing of 0.06 eV, and k-points that span 60 Å or more. In its fixed potential we took the bands and their slopes at 57 k-points in r²SCAN, on a mesh that is 5 times as fine near the Fermi level. Our own script then continued each level linearly across its cell of that mesh, found the chemical potential at 300 K, and averaged the number of open channels over the electrons' energies. The bulk's values are calculated likewise, along the same direction. The nominal diameter and cross-section are those of a cylinder that holds the conductor's atoms at the bulk's mean volume for an atom. The excess energy is at 0 K, over as much of the bulk crystal as its atoms make. 1 fΩ m² is 10⁻¹⁵ Ω m², and one quantum is 77.5 µS.", "structure_found_by": "Of the round cuts of about this diameter through the crystal, we took the one that breaks the fewest bonds for its girth and keeps near the formula, by a count of bonds and not by DFT. It keeps r²SCAN's bulk lattice along its axis, in the shortest repeat. PBEsol relaxed all its atoms, both as cut and from a shaken start with no symmetry. The shaken one ended 0.061 eV lower, and r²SCAN then relaxed that. Longer repeats and other packings weren't searched, so it needn't be the lowest form, and a real wire might reconstruct or break up. r²SCAN's relaxation has 0.1 eV of smearing, and k-points that span 80 Å or more. With those it also tried a start with parallel moments and one with mixed signs. No moment of 0.1 μB stayed that lowers the cell by 3 meV, so the final runs start with no spin. r²SCAN was also searched again with its final run's settings, from parallel and mixed moments, and the lowest settled state is taken if it's over 3 meV lower, in that method alone and with no further relaxation.", "tests": "Our sums gave free electrons' exact conductance within 1% in one, two and three dimensions, but they can miscount at a node or a small gap, usually upwards, unless the mesh there is very fine. Several metals' bulk conductances are within about 1% of those that a second code, our DFT code, gave by another method, and CoSi's and CuAl2's within 3%. A finer mesh moved most tested bulks' by at most about 1%. In six wires, of Cu, Ru, Mo, NiAl, CoSi and NbAs, a cutoff of 600 eV, 5 Å more vacuum or denser k-points in the self-consistent run moved r²SCAN's conductance by at most 1.3%, its excess energy by 0.2% and its work function by 0.09 eV (2%). Two other settings matter more. ", "lab_check": "The conductance hasn't been checked against measurements. The work functions missed our check, on 24 clean faces of ten elements, in films of 1.5 nm or more, against Derry, Kern and Worth's recommended values (as arXiv:1902.07811 quotes them). On average r²SCAN's were 0.28 eV (5.9%) off, PBEsol's 0.20 eV (4.2%) and RPBE's 0.41 eV (8.7%), mostly too low, where our mark was 5%. Their changes between faces were 38 to 43% off, against a mark of 35%, though about 89% had the right sign.", "doubts": ["Some of these results are doubtful; see the notes after them."], "results": {"r²SCAN": {"ballistic_conductance_along": {"[100]": {"in_quanta_of_2e2_over_h": 0.0008, "per_area_of_the_cross_section_per_fOhm_m2": 0.0005, "the_bulk's_per_fOhm_m2": 0.964, "over_the_bulk's": 0.0005, "quanta_with_the_chemical_potential_shifted_by_eV": {"-0.2": 0.617, "-0.1": 0.0185, "+0.1": 0.0193, "+0.2": 0.635}, "conductivity_over_the_bulk's_if_all_states_had_one_lifetime": 0.0003}}, "gap_eV": 0.44, "density_of_states_at_the_chemical_potential_per_eV_and_atom_of_the_conductor": 0.0012, "the_bulk's_density_of_states": 1.75, "work_function_eV": 3.81, "excess_energy_eV_per_atom": 2.756, "excess_energy_per_nominal_surface_J_m2": 2.6, "another_state_of_the_spins": {"from": "larger starting moments", "the_cell's_energy_over_the_state_above_eV": -0.001, "moments_muB": {"least": -0.17, "most": 0.18, "sum": 0.05}}}, "PBEsol": {"lengths_scaled_by": 0.9917, "ballistic_conductance_along": {"[100]": {"in_quanta_of_2e2_over_h": 0.0011, "per_area_of_the_cross_section_per_fOhm_m2": 0.0006, "the_bulk's_per_fOhm_m2": 0.967, "over_the_bulk's": 0.0007, "quanta_with_the_chemical_potential_shifted_by_eV": {"-0.2": 0.751, "-0.1": 0.0247, "+0.1": 0.0277, "+0.2": 0.799}, "conductivity_over_the_bulk's_if_all_states_had_one_lifetime": 0.0004}}, "gap_eV": 0.42, "density_of_states_at_the_chemical_potential_per_eV_and_atom_of_the_conductor": 0.0019, "the_bulk's_density_of_states": 1.7, "work_function_eV": 3.86, "excess_energy_eV_per_atom": 2.826, "excess_energy_per_nominal_surface_J_m2": 2.71}, "RPBE": {"lengths_scaled_by": 1.0073, "ballistic_conductance_along": {"[100]": {"in_quanta_of_2e2_over_h": 0.0017, "per_area_of_the_cross_section_per_fOhm_m2": 0.0009, "the_bulk's_per_fOhm_m2": 0.961, "over_the_bulk's": 0.001, "quanta_with_the_chemical_potential_shifted_by_eV": {"-0.2": 0.969, "-0.1": 0.0382, "+0.1": 0.0407, "+0.2": 0.983}, "conductivity_over_the_bulk's_if_all_states_had_one_lifetime": 0.0006}}, "gap_eV": 0.4, "density_of_states_at_the_chemical_potential_per_eV_and_atom_of_the_conductor": 0.0029, "the_bulk's_density_of_states": 1.91, "work_function_eV": 3.69, "excess_energy_eV_per_atom": 2.41, "excess_energy_per_nominal_surface_J_m2": 2.24}, "PBEsol+SOC": {"lengths_scaled_by": 0.9917, "ballistic_conductance_along": {"[100]": {"in_quanta_of_2e2_over_h": 0.0013, "per_area_of_the_cross_section_per_fOhm_m2": 0.0007, "the_bulk's_per_fOhm_m2": 0.904, "over_the_bulk's": 0.0008, "quanta_with_the_chemical_potential_shifted_by_eV": {"-0.2": 0.778, "-0.1": 0.0283, "+0.1": 0.0312, "+0.2": 0.828}, "conductivity_over_the_bulk's_if_all_states_had_one_lifetime": 0.0005}}, "gap_eV": 0.4, "density_of_states_at_the_chemical_potential_per_eV_and_atom_of_the_conductor": 0.0021, "the_bulk's_density_of_states": 1.67}}, "agreement_on_the_conductance_per_area": {"[100]": {"range_across_methods_as_percent_of_their_mean": 71, "it_is": "below the bulk's in every method"}}, "inside_the_wire": {"about": "In r²SCAN.", "a_bond_joins_atoms_of_the_ideal_cut_within_A": 3.49, "percent_of_the_bulk's_bonds_lost": 70, "mean_change_in_a_bond's_length_percent": -8.3, "widest_distance_across_between_nuclei_A": 2.3, "percent_of_atoms_that_lost_a_bond": 100}, "structure_in_r²SCAN": {"repeat_A": [[5.2049, 0.0, 0.0]], "currents'_directions": {"[100]": [1.0, 0.0, 0.0]}, "atoms_A": [["Al", 0.001, 3.336, 4.942], ["Nb", 2.552, 4.237, 5.247], ["Nb", 1.505, 3.063, 7.169], ["Nb", 3.851, 3.711, 7.182]]}, "notes_on_the_results": {"doubts": ["In r²SCAN, PBEsol, RPBE and PBEsol+SOC it has a gap, so only thermal carriers conduct, and their number is very unsure, as these functionals usually underestimate gaps. The work function is then counted from within that gap.", "In r²SCAN two starts ended in different states of the spins. "]}, "run_times": ["r²SCAN relaxation of a bulk crystal, in VASP, 2 runs (8 atoms): 41 to 96 s each on 16 vCPUs (AMD EPYC).", "r²SCAN bands of a bulk crystal, in VASP (8 atoms): 322 s on 32 vCPUs (AMD EPYC).", "PBEsol relaxation of a bulk crystal, in VASP, 2 runs (8 atoms): 20 to 52 s each on 16 vCPUs (AMD EPYC).", "PBEsol bands of a bulk crystal, in VASP (8 atoms): 122 s on 32 vCPUs (Intel Xeon).", "RPBE relaxation of a bulk crystal, in VASP, 2 runs (8 atoms): 23 to 53 s each on 16 vCPUs (AMD EPYC).", "RPBE bands of a bulk crystal, in VASP (8 atoms): 113 s on 32 vCPUs (AMD EPYC).", "PBEsol bands with spin–orbit coupling of a bulk crystal, in VASP (8 atoms): 656 s on 32 vCPUs (AMD EPYC).", "PBEsol relaxation of a wire, in VASP, 2 runs (4 atoms): 52 to 131 s each on 16 vCPUs (Intel Xeon).", "r²SCAN relaxation of a wire, in VASP (4 atoms): 148 s on 16 vCPUs (AMD EPYC).", "r²SCAN single point of a wire, in VASP, 4 runs (4 atoms): 208 to 761 s each on 16 vCPUs (AMD EPYC, Intel Xeon).", "r²SCAN bands of a wire, in VASP (4 atoms): 460 s on 16 vCPUs (Intel Xeon).", "r²SCAN single point of a bulk crystal, in VASP (8 atoms): 185 s on 16 vCPUs (AMD EPYC).", "PBEsol bands of a wire, in VASP (4 atoms): 248 s on 16 vCPUs (AMD EPYC).", "PBEsol single point of a bulk crystal, in VASP (8 atoms): 93 s on 16 vCPUs (Intel Xeon).", "RPBE bands of a wire, in VASP (4 atoms): 141 s on 16 vCPUs (AMD EPYC).", "RPBE single point of a bulk crystal, in VASP (8 atoms): 110 s on 16 vCPUs (AMD EPYC).", "PBEsol bands with spin–orbit coupling of a wire, in VASP (4 atoms): 464 s on 16 vCPUs (Intel Xeon)."]}